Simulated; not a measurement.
{"formula": "AgV4S8", "space_group": "C2/m", "property": "orbital make-up of the electronic states", "method": {"name": "r²SCAN, with Löwdin's projections of the states", "program": "our DFT code", "known_error": "In our tests on 61 crystals, our DFT code and VASP agreed within 0.05 eV on a centre and 1 point on a share nine times in ten, but another choice of orbitals often changes a share by 10 to 60% of itself, and typically moves a centre by 0.1 eV, or by 0.3 for an early metal's d and 0.7 for a metal's p."}, "notes": ["Our DFT code projects the states on free atoms' orbitals, made orthogonal by Löwdin's method, and our own script averages over energy, so counts and shares are approximate.", "A shell's centre is the mean energy of the middle 80% of its filled states, over all its element's atoms, and its marks are the means around their 10% and 90% points. Its count includes its share of the bonds, so a formally empty shell has one too.", "Energies are from the Fermi level, and states are counted down to −12 eV, or −17 for V 3d and S 3p. A shell may have gaps between its marks, so its centre is a mean and needn't be a level. Weight in a distant band can pull a mark far out, and the centre too.", "Densities of states are of both spins, and are converged to about 5%, except beside narrow peaks and in dips. Those at the Fermi level are averaged over about 0.1 eV, so beside a steep edge they take in its tail.", "The rest of the states lies in shells that aren't named, such as most elements' outer s, or in no orbital, as between the atoms. Most metals' empty p shells aren't projected on, so their neighbours' counts and shares take in part of that weight.", "The remaining notes are on the crystal's structure and ground state.", "Without a U, r²SCAN can turn an insulating sulfide or selenide with moments into a metal, as r²SCAN did GaV₄S₈ in our tests, though most such metals had no gap in HSE06 either.", "r²SCAN can give a metal moments that are too large, or that the real one lacks, and can choose the wrong order."], "caution": "The crystal's structure or ground state is in some doubt; see the notes after the results.", "structure": {"cell": {"a": 11.616, "b": 6.757, "c": 8.26, "beta": 130.46}, "sites": [["Ag", "2a", 0, 0, 0], ["V", "4h", 0, 0.2785, 0.5], ["V", "4i", 0.2637, 0, 0.4885], ["S", "4i", 0.0044, 0, 0.6932], ["S", "4i", 0.4707, 0, 0.2606], ["S", "8j", 0.2327, 0.2563, 0.2804]], "relaxed_in": "r²SCAN", "starting_structure": "a calculated one from the Alexandria database"}, "values": {"filled_shells": {"Ag 4d": {"electrons_per_atom": 9.7, "centre_eV": -3.74, "lower_mark_eV": -5.1, "upper_mark_eV": -1.9}, "V 3d": {"electrons_per_atom": 3.7, "centre_eV": -2.57, "lower_mark_eV": -6.4, "upper_mark_eV": -0.5}, "S 3p": {"electrons_per_atom": 4.6, "centre_eV": -3.32, "lower_mark_eV": -5.3, "upper_mark_eV": -1.2}}, "states_at_the_fermi_level_per_eV_per_atom": 0.15, "mean_states_per_eV_per_atom_in_ranges_from_the_fermi_level": {"−1.5 to 0 eV": 0.54, "−0.3 to 0 eV": 0.33, "0 to 0.3 eV": 0.14, "0 to 1.5 eV": 0.59}, "shares_at_the_fermi_level_percent": {"V 3d": 47, "S 3p": 42, "Ag 4d": 7, "the rest": 4}, "states_at_the_fermi_level_per_eV_per_atom_of_its_element": {"Ag 4d": 0.14, "V 3d": 0.22, "S 3p": 0.1}}, "ground_state": {"method": "r²SCAN", "program": "our DFT code", "energy_above_hull_meV_per_atom": 12, "magnetic_order": "antiferromagnetic", "kind_of_order_is_decided_in_this_method": false}, "notes_on_the_results": {"notes": ["Within 1.5 eV of the Fermi level the density of states, per eV and atom and averaged over about 0.1 eV, is highest (1.09) at +1.10 eV. It stays above half of that from +0.73 to +1.38 eV. Within 1.5 eV of the Fermi level it is lowest (0.13) at +0.05 eV.", "The remaining notes are on the crystal's structure and ground state.", "The magnetic order is undecided, since the lowest states are too close to rank with confidence."]}, "run_times": {"this_property": ["Our DFT code, r²SCAN single point with density of states (26 atoms, 108 k-points, 726-point k-mesh for the density of states, spin-polarised): 4.2 min on 16 vCPUs (Intel Xeon)."]}}